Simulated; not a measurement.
{"material": "amorphous Si₃N₄", "defect": "interstitial Ag", "method": "These results are calculated by density functional theory, in the hybrid HSE06 unless a key names another functional. The film is modelled by 6 periodic cells, with no surface, which were chosen from 32 for a low energy, a wide gap and few dangling bonds. First learned NEP potentials quenched them from the melt at about 20 K/ps and a chosen density, with springs against gas molecules, and the learned PET-MAD-S 1.6 annealed those. r²SCAN then aged each by keeping whichever of over 100 local disturbances lowered it, and r²SCAN+rVV10 relaxed it to zero stress. Plain r²SCAN then relaxed its atoms once more. Each site is a random hollow of a cell. The film only relaxes about the defect, and isn't melted or annealed with it, so an impurity that was there during growth may be bonded otherwise. The search can move the defect by a bond or more, and to another place at each charge. Our plane-wave PAW DFT code relaxed each charge at fixed volume and spin, first in r²SCAN (500 eV) from distorted starts and from the neighbouring charges' structures, and then in HSE06 (450 eV) from the best of those, and at some sites also from the bond that two holes make in the cell with nothing added, at Γ. Spin–orbit coupling and zero-point motion are left out. Charged cells have Kumagai and Oba's correction, and vertical levels that of Gake et al., both in our own code, with the film's dielectric constants from perturbation theory in r²SCAN, at Γ in one to three of its cells. A carrier that is trapped away from the defect gets a point charge of its own, even in a neutral cell. Where such a neutral has one pair and no spin, the defect's point charge is shifted by the dipole of the ions' moves. With a distant carrier the correction is rough, and can be off by more than the error stated below.", "known_error": "In our tests, mostly on vacancies, H and main-group guests in oxides and nitrides, a site's thermodynamic level in HSE06 moved by 0.05 eV in VASP at the same structures (root mean square), by 0.2 in a cell four times as large, and by 0.2 with 60% more starts, which moved a mean of six sites by 0.1. Most hardly moved, and a few by 1 eV or more. Those starts moved HSE06's vertical levels by 0.4 eV, and formation energies in both HSE06 and r²SCAN by 0.2, apart from two sites in Si₃N₄. Where we compared them, HSE06's gaps of such cells lay from about 1.5 eV under measured ones (SiO₂ and AlN) to about 1 over (Nb₂O₅), so whether a level near an edge is in a real film's gap isn't settled.", "check_against_measurements": "We found no measured level of an identified defect in an amorphous nitride. In HSE06, eleven vertical levels in amorphous oxides were 0.9 eV from measured absorption, photoemission and detrapping energies (root mean square), which misses our bar of 0.6, though an absorption also has the attraction that these leave out. The error in a change was 1.2 eV, against 2.1 for predicting none. HSE06's thermodynamic levels in two silicate glasses failed against redox potentials in melts: under 80% of pairs were in order, and changes were worse than predicting none. A melt compensates each charge and these cells don't, and the errors follow the defect's charge, by about 1 eV for each unit.", "definitions": "A level is the Fermi level at which two relaxed charges are equal in energy, whatever barrier lies between them. A vertical level keeps the atoms of its first charge, and has no attraction between electron and hole. Each method's edges are its own highest filled and lowest empty levels of the same cell with nothing added. They can be tail states, and they and the film's own traps can lie on the miscoordinated atoms that a fast quench leaves. U is the level at which a charge gains an electron less that at which it loses one. It is given only at sites where every carrier is on or beside the defect, and the spin on the Ag changes in both steps with no bond between anions made or broken, so its mean needn't be the difference of the mean levels. A carrier counts as spread if under about half of it lies in a sphere of 15 atoms' volume. So small a cell can't hold a shallow, hydrogen-like state. A state with no unpaired electron is spin-restricted. Each method has its own state of each charge, which is the lowest that it found before any correction, except that one with a spread carrier has to be 0.7 eV lower to count, and one with a carrier trapped elsewhere 0.5 eV. Charges that weren't tried can be lower, as the film itself can trap further carriers. A bond is any contact within 0.45 Å of the covalent radii's sum that no third atom bridges at over 80°. But two cations, or two anions, that have two N or O neighbours in common count as bonded only if they share a filled orbital near the gap. Formation energies have the Fermi level at the method's own valence edge, and exchange atoms with fcc Ag. They leave out what the glass itself gained, where undoing the defect shows a gain. If the Ag held all the change, its formal valence would be the charge. An atom's spin or share is that in its Voronoi cell. Where a state lists contacts between the film's cations, two that have an N or O neighbour in common appear only if they share a filled orbital near the gap. A real bond can be missing from that list.", "charges_tried": ["+3", "+2", "+1", "0", "−1"], "site": "3 of 6", "place_angstrom": [6.95, 3.37, 7.08], "the_host_cells_atoms_by_number_of_bonds_in_r2scan": {"N": {"2": 2, "3": 58, "4": 4}, "Si": {"4": 46, "5": 2}}, "structure_before_relaxing_made_from_the_r2scan_host": {"lattice_angstrom": [[10.363, -0.041, -0.136], [-0.044, 10.863, -0.003], [-0.137, -0.004, 10.615]], "positions_angstrom": {"N1": [3.04, 2.51, 8.43], "N2": [-0.09, 9.05, 1.24], "N3": [1.96, 9.87, 6.26], "N4": [-0.07, 11.38, 4.75], "N5": [0.28, 3.41, 8.57], "N6": [6.81, 1.57, 6.49], "N7": [0.49, 6.35, 8.91], "N8": [5.92, 7.85, 3.99], "N9": [4.31, 0.57, 6.84], "N10": [3.05, 3.86, 4.14], "N11": [4.93, 1.54, 4.39], "N12": [10.06, 4.34, 0.41], "N13": [9.51, 6.53, 1.94], "N14": [2.11, 1.58, 4.83], "N15": [7.26, 5.48, 0.38], "N16": [8.99, 7.84, 4.51], "N17": [4.69, 0.67, 9.92], "N18": [4.78, 9.0, 10.05], "N19": [0.64, 0.8, 7.42], "N20": [9.69, 5.72, 6.24], "N21": [2.15, 7.24, 5.91], "N22": [6.83, 2.34, 9.8], "N23": [4.6, 6.34, 0.4], "N24": [0.63, 3.12, 2.92], "N25": [9.13, 1.8, 0.97], "N26": [2.05, 4.66, 6.71], "N27": [8.69, 7.51, 9.84], "N28": [7.23, 5.23, 6.66], "N29": [8.1, 3.93, 2.38], "N30": [4.66, 8.51, 6.81], "N31": [4.69, 3.41, 6.43], "N32": [3.4, 6.92, 8.5], "N33": [0.88, 5.75, 4.14], "N34": [4.54, 5.79, 5.53], "N35": [4.69, 3.61, 0.44], "N36": [1.81, 2.39, 0.62], "N37": [10.05, 8.76, 7.19], "N38": [7.55, 8.2, 1.79], "N39": [2.55, 10.18, 0.77], "N40": [6.65, 3.65, 4.76], "N41": [8.69, -0.62, 2.88], "N42": [6.31, 1.79, 1.8], "N43": [3.6, 1.41, 2.37], "N44": [8.1, 1.71, 3.92], "N45": [7.56, 7.81, 6.54], "N46": [8.73, 0.95, 8.56], "N47": [0.87, 8.62, 3.64], "N48": [9.04, 2.95, 6.47], "N49": [3.75, 7.38, 2.89], "N50": [0.96, 0.48, 2.42], "N51": [7.62, 5.99, 4.08], "N52": [3.59, 9.48, 4.52], "N53": [2.67, 10.45, 8.66], "N54": [5.63, 10.14, 2.57], "N55": [8.56, 5.0, 8.76], "N56": [6.17, 7.05, 8.76], "N57": [2.23, 7.42, 0.35], "N58": [7.39, 10.55, 0.2], "N59": [5.56, 5.2, 2.7], "N60": [2.22, 4.71, 9.71], "N61": [8.18, 10.38, 5.86], "N62": [0.71, 9.08, 9.41], "N63": [2.53, 4.99, 1.76], "N64": [6.62, 9.94, 8.14], "Si65": [9.86, 1.98, 7.73], "Si66": [3.51, 10.14, 10.1], "Si67": [7.54, 6.21, 9.46], "Si68": [3.42, 2.16, 3.93], "Si69": [7.61, 0.29, 7.33], "Si70": [-0.07, 7.1, 3.56], "Si71": [3.61, 1.02, 8.36], "Si72": [1.25, 0.56, 5.87], "Si73": [4.93, 6.43, 3.76], "Si74": [6.28, 8.32, 7.52], "Si75": [5.98, 10.22, 9.72], "Si76": [1.0, 5.84, 5.91], "Si77": [5.22, 0.94, 2.8], "Si78": [3.81, 9.92, 6.21], "Si79": [7.52, 7.58, 3.44], "Si80": [2.05, 8.69, 4.9], "Si81": [8.7, 0.21, 4.36], "Si82": [7.75, 2.52, 5.39], "Si83": [1.98, 3.71, 8.28], "Si84": [2.07, 6.41, 9.5], "Si85": [8.74, 4.54, 7.14], "Si86": [10.15, 4.77, 9.37], "Si87": [2.92, 3.82, 0.46], "Si88": [9.01, 7.86, 0.9], "Si89": [2.27, 0.89, 1.43], "Si90": [0.0, 9.91, 2.71], "Si91": [6.99, 4.6, 3.44], "Si92": [5.61, 5.08, 0.93], "Si93": [0.8, 1.6, 3.7], "Si94": [5.21, 1.77, 6.05], "Si95": [1.71, 4.5, 3.22], "Si96": [7.26, 9.9, 1.81], "Si97": [1.07, 9.98, 7.97], "Si98": [3.63, 7.11, 6.8], "Si99": [0.2, 2.86, 1.2], "Si100": [5.88, 4.57, 6.0], "Si101": [3.42, 4.32, 5.73], "Si102": [7.94, 2.22, 2.23], "Si103": [5.66, 2.2, 0.15], "Si104": [3.22, 6.58, 1.46], "Si105": [8.75, 5.05, 1.27], "Si106": [8.83, 8.81, 6.04], "Si107": [4.71, 7.31, 9.63], "Si108": [1.38, 8.93, 0.37], "Si109": [10.0, 7.84, 8.69], "Si110": [8.15, 6.4, 5.68], "Si111": [8.03, 1.26, 10.16], "Si112": [4.7, 8.87, 3.36], "Ag113": [6.95, 3.37, 7.08]}}, "gap_in_hse06_ev": 4.19, "gap_in_r2scan_ev": 3.3, "levels": [{"charges": "+3/+2", "above_valence_edge_in_hse06_ev": -0.05, "below_conduction_edge_in_hse06_ev": 4.23, "above_valence_edge_in_r2scan_ev": -0.91, "notes_on_hse06": ["Here it lies below the valence edge, so charge +3 is at best metastable.", "Here a carrier lies mainly on the film's atoms beyond the defect's first neighbours at charge +3, in a trap that the film has anyway or that the defect made."]}, {"charges": "+2/+1", "above_valence_edge_in_hse06_ev": -0.28, "below_conduction_edge_in_hse06_ev": 4.47, "above_valence_edge_in_r2scan_ev": -0.77, "notes_on_hse06": ["Here it lies below the valence edge, so charge +2 is at best metastable.", "Here the spin changes on the atoms beside the Ag, and hardly on the Ag itself."]}, {"charges": "+1/0", "above_valence_edge_in_hse06_ev": 2.97, "below_conduction_edge_in_hse06_ev": 1.22, "above_valence_edge_in_r2scan_ev": 2.22}, {"charges": "0/−1", "above_valence_edge_in_hse06_ev": 2.86, "below_conduction_edge_in_hse06_ev": 1.33, "above_valence_edge_in_r2scan_ev": 2.23}, {"charges": "+3/+1", "above_valence_edge_in_hse06_ev": -0.16, "below_conduction_edge_in_hse06_ev": 4.35, "above_valence_edge_in_r2scan_ev": -0.84, "notes_on_hse06": ["Here it lies below the valence edge, so charge +3 is at best metastable.", "Here a carrier lies mainly on the film's atoms beyond the defect's first neighbours at charge +3, in a trap that the film has anyway or that the defect made."]}, {"charges": "+1/−1", "above_valence_edge_in_hse06_ev": 2.91, "below_conduction_edge_in_hse06_ev": 1.27, "above_valence_edge_in_r2scan_ev": 2.22}], "vertical_levels": [{"from_charge": "+2", "to_charge": "+1", "above_valence_edge_in_hse06_ev": 0.59, "below_conduction_edge_in_hse06_ev": 3.6}, {"from_charge": "+1", "to_charge": "+2", "above_valence_edge_in_hse06_ev": -0.95, "below_conduction_edge_in_hse06_ev": 5.14, "notes_on_hse06": ["Here it lies within the valence band."]}, {"from_charge": "0", "to_charge": "+1", "above_valence_edge_in_hse06_ev": 1.56, "below_conduction_edge_in_hse06_ev": 2.62}, {"from_charge": "0", "to_charge": "−1", "above_valence_edge_in_hse06_ev": 3.79, "below_conduction_edge_in_hse06_ev": 0.4}, {"from_charge": "−1", "to_charge": "0", "above_valence_edge_in_hse06_ev": 1.88, "below_conduction_edge_in_hse06_ev": 2.31}], "u_by_charge_in_hse06_ev": {"0": -0.11}, "states_in_hse06": [{"charge": "+3", "unpaired_electrons": 0, "carriers": "some trapped elsewhere in the film", "formation_energy_in_r2scan_ev": 1.4, "correction_included_in_hse06_ev": 2.71, "bonds_of_the_added_Ag": "N at 2.13, N at 2.23 Å", "new_bonds_between_anions": ["N28–N55 at 1.47 Å"], "trapped_pairs": [{"what": "two holes, in a new bond", "mainly_on": [{"atom": "N28", "from_the_added_atom_angstrom": 3.0, "bonds": "N at 1.47, Si at 1.73, Si at 1.85, Si at 2.01 Å"}, {"atom": "N55", "from_the_added_atom_angstrom": 2.9, "bonds": "N at 1.47, Si at 1.77, Si at 1.77 Å"}]}], "other_minima": [{"uncorrected_energy_over_this_in_hse06_ev": 0.66, "unpaired_electrons": 2}, {"uncorrected_energy_over_this_in_hse06_ev": 1.52, "unpaired_electrons": 0, "carriers": "on or beside the defect"}], "unpaired_electrons_tried_in_either_method": [0, 2], "starts": {"HSE06": 4, "r²SCAN": 18}, "largest_force_ev_per_angstrom": 0.018, "relaxed_positions_of_atoms_that_moved_over_0.15_angstrom": {"N5": [0.17, 3.6, 8.39], "N20": [9.84, 5.71, 6.24], "N28": [7.42, 5.16, 6.81], "N48": [9.14, 2.85, 6.4], "N55": [7.99, 5.11, 8.17], "Si83": [2.0, 3.76, 8.14], "Si85": [9.24, 4.38, 7.16], "Si86": [10.66, 4.75, 9.57], "Ag113": [5.64, 3.41, 8.49]}}, {"charge": "+2", "unpaired_electrons": 1, "carriers": "on or beside the defect", "formation_energy_in_r2scan_ev": 0.49, "correction_included_in_hse06_ev": 1.45, "bonds_of_the_added_Ag": "N at 2.32, N at 2.36, N at 2.51, N at 2.55 Å", "atoms_with_most_spin": [{"atom": "N22", "spin": 0.78, "from_the_added_atom_angstrom": 2.4, "bonds": "Si at 1.73, Si at 1.77, Ag at 2.36 Å"}], "other_minima": [{"uncorrected_energy_over_this_in_hse06_ev": 1.87, "unpaired_electrons": 1, "carriers": "some trapped elsewhere in the film"}], "unpaired_electrons_tried_in_either_method": [1], "starts": {"HSE06": 3, "r²SCAN": 15}, "largest_force_ev_per_angstrom": 0.019, "relaxed_positions_of_atoms_that_moved_over_0.15_angstrom": {"Si103": [5.57, 2.11, 0.3], "Ag113": [5.35, 3.66, 8.63]}}, {"charge": "+1", "unpaired_electrons": 0, "carriers": "on or beside the defect", "lowest_of_the_charges_tried_at_fermi_levels": "below 2.91 eV", "formation_energy_in_r2scan_ev": -0.28, "correction_included_in_hse06_ev": 0.52, "bonds_of_the_added_Ag": "N at 2.17, N at 2.28 Å", "unpaired_electrons_tried_in_either_method": [0, 2], "starts": {"HSE06": 1, "r²SCAN": 12}, "largest_force_ev_per_angstrom": 0.022, "relaxed_positions_of_atoms_that_moved_over_0.15_angstrom": {"Ag113": [5.59, 3.47, 8.5]}}, {"charge": "0", "unpaired_electrons": 1, "carriers": "on or beside the defect", "formation_energy_in_r2scan_ev": 1.94, "bonds_of_the_added_Ag": "N at 2.26, Si at 2.50, N at 2.56 Å", "atoms_with_most_spin": [{"atom": "Ag113", "spin": 0.28}, {"atom": "Si100", "spin": 0.24, "from_the_added_atom_angstrom": 2.5, "bonds": "N at 1.68, N at 1.79, N at 1.81, N at 1.93, Ag at 2.50 Å"}, {"atom": "N31", "spin": 0.13, "from_the_added_atom_angstrom": 2.6, "bonds": "Si at 1.67, Si at 1.71, Si at 1.81, Ag at 2.56 Å"}], "other_minima": [{"uncorrected_energy_over_this_in_hse06_ev": -0.39, "unpaired_electrons": 1, "carriers": "some trapped elsewhere in the film"}], "unpaired_electrons_tried_in_either_method": [1], "starts": {"HSE06": 2, "r²SCAN": 15}, "largest_force_ev_per_angstrom": 0.02, "relaxed_positions_of_atoms_that_moved_over_0.15_angstrom": {"N31": [4.58, 3.29, 6.29], "Si100": [5.87, 4.56, 6.21], "Ag113": [5.62, 3.78, 8.58]}}, {"charge": "−1", "unpaired_electrons": 0, "carriers": "on or beside the defect", "lowest_of_the_charges_tried_at_fermi_levels": "above 2.91 eV", "formation_energy_in_r2scan_ev": 4.17, "correction_included_in_hse06_ev": -0.13, "bonds_of_the_added_Ag": "N at 2.26, Si at 2.36 Å", "other_minima": [{"uncorrected_energy_over_this_in_hse06_ev": -0.38, "unpaired_electrons": 0, "carriers": "some trapped elsewhere in the film"}], "unpaired_electrons_tried_in_either_method": [0], "starts": {"HSE06": 2, "r²SCAN": 17}, "largest_force_ev_per_angstrom": 0.011, "relaxed_positions_of_atoms_that_moved_over_0.15_angstrom": {"N11": [4.95, 1.39, 4.35], "N28": [7.36, 5.36, 6.53], "N31": [4.47, 3.19, 6.17], "N40": [6.6, 3.7, 4.91], "Si100": [5.86, 4.53, 6.42], "Ag113": [5.64, 3.84, 8.66]}}]}